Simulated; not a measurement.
{"formula": "CuAlO2", "space_group": "P6_3/mmc", "property": "point defect", "of": {"defect": "Cu on Al's site"}, "method": {"name": "HSE06 supercell at one k-point, with the atoms held where r²SCAN left them after a search in PBEsol, and corrected for its size", "program": "VASP 6.6.1, with our DFT code for the band gap and the permittivities, and pydefect 0.10.1 for the correction", "known_error": "This sort of defect wasn't checked systematically, but donors' levels deeper than 0.1 eV were 0.3 eV from measured ones on average, and anion vacancies' 0.5 eV."}, "notes": ["Charges from 0 to −4 were calculated, in a supercell of 96 atoms whose images lie 9.9 Å apart. There, at one mean-value k-point, away from Γ, VASP relaxed 19 defect structures with PBEsol, and then, with r²SCAN, the best at each charge that the defect held. A relaxation stops, often at its first step in the second functional, once it is predicted to gain under 4 meV more in the first or 8 meV in the second, and that gain is counted. One that runs out of steps may have up to 50 meV left. The size correction (after Kumagai and Oba) uses a static permittivity of 6.7 to 10.2 by axis.", "Each charge's spin was chosen at a k-point that splits degenerate levels, and in PBEsol unless another came close there, so a higher one may be the true one. Only the nearest neighbours are listed, so longer bonds may be left out.", "The remaining notes are on the crystal's structure and ground state.", "r²SCAN puts Cu's and Ag's filled d levels too high, so such a compound's gap is typically 0.8 to 1.5 eV too narrow, and can close."], "caution": "Some of these results are doubtful; see the notes after them.", "values": {"host_band_gap_eV": 3.49, "stable_charges": [0, -1, -2], "further_charges_may_be_stable": true, "transition_levels": [{"charges": "0/-1", "above_valence_band_eV": 0.61, "below_conduction_band_eV": 2.89}, {"charges": "-1/-2", "above_valence_band_eV": 3.18, "below_conduction_band_eV": 0.31}]}, "structure": {"cell": {"a": 2.845, "c": 11.295}, "sites": [["Cu", "2c", "1/3", "2/3", 0.25], ["Al", "2a", 0, 0, 0], ["O", "4f", "1/3", "2/3", 0.0853]], "relaxed_in": "r²SCAN", "starting_structure": "a measured one from the Crystallography Open Database"}, "ground_state": {"method": "r²SCAN", "program": "our DFT code", "energy_above_hull_meV_per_atom": 0, "magnetic_order": "none"}, "notes_on_the_results": {"notes": ["VASP then ran HSE06 on three of the defect's structures and on the perfect cell, with the atoms held. Those are the states that were stable in r²SCAN or might become so, with any other spin that lay lowest in PBEsol but that neither of the two could hold, and the hybrid hasn't tested any other charge. The valence-band top is the perfect cell's highest level, moved by r²SCAN's step from its k-point to the true top, and the gap of 3.5 eV is HSE06's by our DFT code.", "As the Fermi level rises through the gap, the defect's charge goes from 0 to −1, then −2. (0/−1) lies 0.61 eV above the valence-band top and 2.89 eV below the conduction-band bottom. (−1/−2) lies 3.18 eV above the valence-band top and 0.31 eV below the conduction-band bottom. No positive state was found to be stable in the gap.", "Counting from the valence-band top, the study from r²SCAN's energies, in the same gap, has (0/−1) at 1.47 eV; (−1/−2) at 2.95 eV.", "At a charge of −2, it has 3 O at 1.94 Å, where Al had 6 O at 1.90 Å (of which 3 O are now 2.68 Å away), and lies 1.0 Å off the site. At a charge of −1, with one unpaired electron and 74% of the atoms' spin on one Cu, it has 6 O at 1.99 to 2.14 Å, where Al had 6 O at 1.90 Å. At a charge of 0, with two unpaired electrons and 46% of the atoms' spin on one Cu, it has 6 O at 2.00 Å, where Al had 6 O at 1.90 Å.", "Where Cu has a partly filled d or f shell, its levels are less sure, since its structures and spins come from semilocal functionals, and a hybrid too can misplace such a shell. No run was made at a positive charge, since the search stops where PBEsol shows no level of the defect's own for more holes, so such a state isn't ruled out.", "HSE06 often makes so wide a gap too narrow, by a few tenths of an eV or, in the widest, by over 2 eV, so levels may lie further from one edge or both than is given, and one just inside the true gap may be missed."]}, "run_times": {"this_property": ["Our DFT code, r²SCAN single point (8 atoms, 128 k-points): 3 s on 4 vCPUs (AMD EPYC 9R45).", "Our DFT code, HSE06 single point with band energies (8 atoms, 128 k-points, bands at 4 k-points): 19 s on 16 vCPUs (Intel Xeon).", "Our DFT code, r²SCAN single point with band energies (8 atoms, 300 k-points, bands at 4 k-points): 5 s on 4 vCPUs (Intel Xeon 6975P-C).", "Our DFT code, r²SCAN DFPT Γ-point phonons, permittivity and Born charges with their ground state (8 atoms, 300 k-points, further k-points of its own for the field's response): 28 s on 4 vCPUs (AMD EPYC 9R45).", "pydefect, finite-size charge corrections, 18 runs: 2 to 3 s each on 4 vCPUs, summing to 43 s.", "Its runs, timed or not, include those on the perfect crystal, and the semilocal search for the defect's structures."]}}